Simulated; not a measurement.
{"title": "On fluorinated wurtzite ZnO(10-10), with 11.9 F per nm², one Zn atom takes 1 I in exchange for the surface's halide", "sort": "ligand exchange", "process": "A model of a step in thermal atomic layer etching. Materials and reagents are varied systematically, so this pair needn't be a known or workable etch.", "surface": "fluorinated wurtzite ZnO(10-10), with 11.9 F per nm². The reacting atom is one of the top Zn atoms, chosen for its bonds to F. It starts with 4 F and 1 O as neighbours, of which no F is terminal.", "notation": "Each energy is that of its equation's right side less the left, so it's negative where energy is released. What isn't in square brackets is a gas.", "series": [{"series": "On fluorides and fluorinated surfaces, a metal atom takes 1 I in exchange for the surface's halide", "what_changes": "the surface", "here": "fluorinated wurtzite ZnO(10-10), with 11.9 F per nm²"}, {"series": "On fluorinated wurtzite ZnO(10-10), with 11.9 F per nm², one Zn atom takes 1 of an anionic ligand in exchange for the surface's halide", "what_changes": "the ligand", "here": "I"}, {"series": "On fluorinated wurtzite ZnO(10-10), with 11.9 F per nm², one Zn atom takes one I after another", "what_changes": "their number", "here": 1}], "method": {"slab": "The slab was cut from the bulk crystal, with 4 bilayers, of which the lowest 2 are held. Some of the top layer's O were each exchanged for two F, at places that were sought with the learned potential PET-MAD and ranked in r²SCAN+rVV10. That layer is an oxyfluoride, with about a quarter of the F below the surface. Its back has the same ending, which is held too. For this record DFT relaxed all but the 72 held atoms of the slab's 144 (Zn₆₄O₄₈F₃₂), in a periodic cell of 12.23 by 12.23 Å at 116° (1.34 nm²) that is 32.5 Å high.", "dft": "Plane-wave PAW DFT in our DFT code, with a cutoff of 570 eV (around which the plane waves fade out), the Γ point alone, Gaussian smearing of 0.02 eV and a dipole correction. Each gas is one molecule in a box, at the same cutoff. Structures were converged on r²SCAN+rVV10's own forces, to 0.03 eV/Å unless a doubt says otherwise, by our optimiser, in which a learned potential only chooses the next point. Each energy is then a single point with a search for lower electronic states, magnetic ones included. The values in HSE06-D3(BJ), rev-vdW-DF2, RPBE and ωB97M-V are such single points on r²SCAN+rVV10's structures, and not those methods' own minima or saddles. RPBE has no dispersion term, so can put a state that dispersion binds, as it does a large adsorbed molecule, far too high.", "search": "Each changed surface was searched with the potential PET-MAD-S 1.6, learned from r²SCAN without spin, with D3(BJ) added, in 144 to 624 relaxations from random starts, short hot dynamics, ligands placed anew and hops of anions. Only forms in which every ligand is whole and bonded to the reacting atom, and no other metal atom has moved by over 1.6 Å, were counted. Those counts include a deeper search, from new starts and with more moves of anions, for the surface without its Zn atom and 2 F. The vacancy was also searched without the limit on moves, which gained 0.1 eV at most. Molecules' shapes and spins were searched with the learned potential OrbMol-v2. DFT relaxed the lowest one or few of each, and its own lowest is given. A lower form may exist."}, "known_errors": ["This sort missed our check against the temperatures at which chlorosilanes and TiCl₄ begin to etch fluoride powders, which tests only an order. Over 17 cases, the energy of an atom's whole removal from one flat face in r²SCAN+rVV10 put 28 of 38 like pairs (74%) in the measured order, where the mark was 75% and chance gives 50%. Those cases rest on seven slabs, and no other ligand or sort of surface was tested.", "A search with twice the effort and another seed led DFT to a form of one of the changed surfaces over 0.1 eV lower in 11 of 46 repeated cases (by up to 1.33 eV). Those repeats were made without any deeper search. On halides, slabs with 1.5 to 2.1 times the atoms changed 12 cases' energies by 0.076 eV on average (2.1% of their mean size), and by at most 0.22. VASP, on the same structures and where it found the same total moments, changed 26 cases' energies by 0.035 eV on average (1.3% of their mean size), and by at most 0.18. A finer k-mesh changed 24 cases' energies by 0.007 eV on average (0.2% of their mean size), and by at most 0.08.", "With two or more ligands on the atom, one search alone can miss a far lower form. ", "Molecules and crystals passed our check of the changes between like cases, against measured or tabulated enthalpies, which include the vibrations that these energies lack. r²SCAN+rVV10's mean errors, with their shares of the enthalpies' mean size, were 0.17 eV (5%) for 19 sublimations of halides, 0.10 eV (9%) for 13 gaseous dimers and adducts, 0.31 eV (33%) for 9 gas reactions that each exchange two to four F for Cl (half of it from InF₃ alone) and 0.33 eV (35%) for 4 reactions that form gaseous acetylacetonates. In the first two groups its values mostly lie above the enthalpies. On r²SCAN+rVV10's structures the four shares were 4, 8, 50 and 52% in HSE06-D3(BJ); 11, 10, 39 and 46% in rev-vdW-DF2; 43, 42, 41 and 53% in RPBE; 4, 5, 35 and 24% in ωB97M-V.", "Energies are electronic ones, extrapolated to no smearing, with no zero-point, thermal or entropy terms and no spin–orbit coupling. They hold for this slab and coverage, and the slab's size wasn't varied for this case.", "These are differences between minima. No barrier was calculated, nor any decomposition of the ligands, and each gas is the one written molecule, though some would condense or form larger ones."], "values": [{"quantity": "energy to take up the last ligand from its acid", "definition": "[the starting surface] + HI → [the surface with 1 I on its Zn atom and 1 F fewer] + HF", "eV": {"r²SCAN+rVV10": -0.89, "HSE06-D3(BJ)": -1.11, "rev-vdW-DF2": -0.83, "ωB97M-V": -0.87}}, {"quantity": "energy for the atom to leave with its ligands", "definition": "[the surface with 1 I on its Zn atom and 1 F fewer] → [the surface without its Zn atom and 2 F] + ZnFI", "eV": {"r²SCAN+rVV10": 2.71, "HSE06-D3(BJ)": 2.67, "rev-vdW-DF2": 2.18, "RPBE": 1.04, "ωB97M-V": 2.58}, "agreement": "The 4 methods with dispersion agree on the sign, and span 0.53 eV, or 20% of r²SCAN+rVV10's value. RPBE, without dispersion, has the same sign as r²SCAN+rVV10."}, {"quantity": "energy for the atom to leave as its plain halide", "definition": "[the starting surface] → [the surface without its Zn atom and 2 F] + ZnF₂", "eV": {"r²SCAN+rVV10": 2.76, "HSE06-D3(BJ)": 2.6, "rev-vdW-DF2": 2.21, "RPBE": 1.41, "ωB97M-V": 2.68}, "agreement": "The 4 methods with dispersion agree on the sign, and span 0.55 eV, or 20% of r²SCAN+rVV10's value. RPBE, without dispersion, has the same sign as r²SCAN+rVV10."}, {"quantity": "energy of the whole removal from this site", "definition": "[the starting surface] + HI → [the surface without its Zn atom and 2 F] + ZnFI + HF", "eV": {"r²SCAN+rVV10": 1.82, "HSE06-D3(BJ)": 1.56, "rev-vdW-DF2": 1.34, "RPBE": 0.51, "ωB97M-V": 1.71}, "agreement": "The 4 methods with dispersion agree on the sign, and span 0.48 eV, or 26% of r²SCAN+rVV10's value. RPBE, without dispersion, has the same sign as r²SCAN+rVV10."}, {"quantity": "energy to take up the last ligand from another reagent", "definition": "[the starting surface] + SiI₄ → [the surface with 1 I on its Zn atom and 1 F fewer] + SiFI₃", "eV": {"r²SCAN+rVV10": -1.46, "HSE06-D3(BJ)": -1.49, "rev-vdW-DF2": -1.34, "RPBE": -1.01, "ωB97M-V": -1.45}, "agreement": "The 4 methods with dispersion agree on the sign, and span 0.15 eV, or 10% of r²SCAN+rVV10's value. RPBE, without dispersion, has the same sign as r²SCAN+rVV10."}, {"quantity": "energy of the whole removal from this site by that reagent", "definition": "[the starting surface] + SiI₄ → [the surface without its Zn atom and 2 F] + ZnFI + SiFI₃", "eV": {"r²SCAN+rVV10": 1.25, "HSE06-D3(BJ)": 1.18, "rev-vdW-DF2": 0.84, "RPBE": 0.03, "ωB97M-V": 1.14}, "agreement": "The 4 methods with dispersion agree on the sign, and span 0.41 eV, or 33% of r²SCAN+rVV10's value."}], "notes": ["Around the vacancy, 1 of the surface's own O has changed site. That state's energy includes this, on which the methods can differ much."], "states": {"about": "All of these are r²SCAN+rVV10's, unless a key names another method. An atom's number is its place in the cell, and a bonded neighbour is any atom within about 1.3 times the sum of the covalent radii. A slab's gap and edges are those of the whole thin slab at its k-points, surface states and underside included, so they aren't the material's own. Where a molecule has no bound empty level, its LUMO is a state of its box. The dipole is the whole cell's, and is positive where its positive end is on top. Numbers differ from state to state. Positions are those of the reacting atom, its ligands and their bonded neighbours, or of the atoms around a vacancy, with the vacuum along +z.", "each": [{"state": "the starting surface", "formula": "Zn₆₄O₄₈F₃₂", "bonded_neighbours_Å": {"Zn131": "F139 1.92, F144 1.94, F122 2.08, F107 2.23, O117 2.01"}, "bonds_that_tie_it_to_the_surface_Å": {"Zn131": [1.92, 1.94, 2.01, 2.08, 2.23]}, "bader_charges_e": {"Zn131": 1.46}, "gap_eV": {"r²SCAN+rVV10": 1.79, "HSE06-D3(BJ)": 3.08}, "band_edges_from_the_vacuum_eV": {"r²SCAN+rVV10": {"highest_filled": -7.93, "lowest_empty": -6.14}, "HSE06-D3(BJ)": {"highest_filled": -8.88, "lowest_empty": -5.8}}, "dipole_e_Å": -0.04, "positions_Å": "F107 -1.09 4.79 15.83; O117 0.61 7.13 16.27; F122 1.87 4.48 16.88; Zn131 0.19 5.58 17.47; F139 -0.90 4.21 18.26; F144 0.99 6.71 18.82"}, {"state": "the surface with 1 I on its Zn atom and 1 F fewer", "formula": "Zn₆₄O₄₈IF₃₁", "other_starts_relaxed_by_dft_lie_higher_by_eV": [0.08], "bonded_neighbours_Å": {"Zn131": "F143 1.95, F122 2.07, O117 1.98, I144 2.56"}, "bonds_that_tie_it_to_the_surface_Å": {"Zn131": [1.95, 1.98, 2.07]}, "ligands'_bonds_to_metal_atoms_Å": ["I: I144–Zn131 2.56, I144–Zn136 2.58"], "rise_from_its_starting_place_Å": 0.07, "bader_charges_e": {"Zn131": 1.27, "I144": -0.32}, "gap_eV": {"r²SCAN+rVV10": 1.67, "HSE06-D3(BJ)": 2.68}, "band_edges_from_the_vacuum_eV": {"r²SCAN+rVV10": {"highest_filled": -7.66, "lowest_empty": -5.99}, "HSE06-D3(BJ)": {"highest_filled": -8.34, "lowest_empty": -5.66}}, "dipole_e_Å": 0.06, "positions_Å": "O117 0.64 7.18 16.27; F122 1.84 4.51 16.90; Zn131 0.27 5.71 17.54; Zn136 -1.48 2.32 17.70; F143 1.19 6.80 18.86; I144 -1.39 4.50 19.08"}, {"state": "HI", "formula": "HI", "bonded_neighbours_Å": {"H1": "I2 1.61"}, "bader_charges_e": {"H1": -0.06, "I2": 0.06}}, {"state": "HF", "formula": "HF", "bonded_neighbours_Å": {"H1": "F2 0.92"}, "bader_charges_e": {"H1": 0.72, "F2": -0.72}}, {"state": "the surface without its Zn atom and 2 F", "formula": "Zn₆₃O₄₈F₃₀", "other_starts_relaxed_by_dft_lie_higher_by_eV": [0.12, 0.54, 0.57], "bonded_neighbours_Å": {"F141": "Zn113 2.04, Zn101 2.05, Zn132 2.16", "F122": "Zn110 1.92, Zn115 1.98", "Zn113": "O126 1.84, O97 1.94, F124 1.99, F141 2.04", "Zn112": "O127 1.84, O95 1.94, F124 1.99, F106 2.04", "Zn101": "O99 1.93, O79 1.94, O76 1.96, F141 2.05", "Zn135": "O128 1.86, O120 1.96, F139 1.93, F106 2.23", "Zn91": "O78 1.94, O96 1.94, O76 1.95, F106 2.04", "O117": "Zn90 1.93, Zn109 1.94, Zn132 1.97, Zn130 2.05"}, "gap_eV": {"r²SCAN+rVV10": 1.8, "HSE06-D3(BJ)": 3.09}, "dipole_e_Å": 0.03, "positions_Å": "Zn91 -0.54 4.08 14.19; Zn101 1.22 6.85 14.25; Zn112 -2.98 5.39 16.13; Zn113 -1.09 8.41 16.19; O117 2.30 10.07 16.04; F122 2.46 4.15 17.10; Zn135 -1.55 2.36 17.23; F141 0.70 7.43 16.14"}, {"state": "ZnFI", "formula": "ZnIF", "bonded_neighbours_Å": {"Zn1": "F2 1.73, I3 2.36"}, "bader_charges_e": {"Zn1": 1.03, "F2": -0.7, "I3": -0.34}, "homo_lumo_gap_eV": {"r²SCAN+rVV10": 4.94, "HSE06-D3(BJ)": 5.62}, "positions_Å": "Zn1 8.17 8.27 8.01; F2 9.06 9.75 8.08; I3 6.95 6.25 7.92"}, {"state": "ZnF₂", "formula": "ZnF₂", "bonded_neighbours_Å": {"Zn1": "F3 1.71, F2 1.71"}, "bader_charges_e": {"Zn1": 1.36, "F3": -0.68}}, {"state": "SiI₄", "formula": "SiI₄", "bonded_neighbours_Å": {"Si1": "I5 2.44, I3 2.44, I2 2.44, I4 2.44"}, "bader_charges_e": {"Si1": 2.04, "I5": -0.51}}, {"state": "SiFI₃", "formula": "SiI₃F", "bonded_neighbours_Å": {"Si1": "F2 1.58, I5 2.42, I3 2.42, I4 2.42"}, "bader_charges_e": {"Si1": 2.5, "F2": -0.87, "I5": -0.54}}]}, "run_times": ["r²SCAN+rVV10 relaxation in our DFT code, with the learned potential PET-MAD choosing the steps, 10 runs (141 to 144 atoms): 41 to 101 s each on 16 vCPUs (AMD EPYC, Intel Xeon 6975P-C).", "r²SCAN+rVV10 single point in our DFT code, with a search for lower electronic states, 10 runs (141 to 144 atoms): 67 to 132 s each on 16 vCPUs (AMD EPYC, Intel Xeon 6975P-C).", "search for low forms with the learned potential PET-MAD and D3(BJ), 6 runs (141 to 144 atoms): 805 to 4,819 s each on 16 vCPUs (AMD EPYC, Intel Xeon).", "search for low forms with the learned potential PET-MAD and D3(BJ) (144 atoms): 1,918 s on 32 vCPUs (AMD EPYC).", "rev-vdW-DF2 single point in our DFT code, with a search for lower electronic states, 4 runs (141 to 144 atoms): 48 to 89 s each on 16 vCPUs (AMD EPYC, Intel Xeon 6975P-C).", "RPBE single point in our DFT code, with a search for lower electronic states, 4 runs (141 to 144 atoms): 33 to 76 s each on 16 vCPUs (AMD EPYC, AMD EPYC 9R45).", "HSE06-D3(BJ) single point in our DFT code, with a search for lower electronic states, 2 runs (144 atoms): 15 to 17 s each on one H200.", "ωB97M-V single point in our DFT code, with a search for lower electronic states (144 atoms): 29 s on one H200.", "ωB97M-V single point in our DFT code, with a search for lower electronic states (144 atoms): 36 s on one H100.", "search for a molecule's low forms with the learned potential OrbMol-v2, 6 runs (2 to 5 atoms): 9 to 16 s each on 8 vCPUs (AMD EPYC, Intel Xeon).", "r²SCAN+rVV10 relaxation of a molecule in our DFT code, with the learned potential OrbMol-v2 choosing the steps, 6 runs (2 to 5 atoms): 12 to 27 s each on 16 vCPUs (AMD EPYC, Intel Xeon).", "r²SCAN+rVV10 single point of a molecule in our DFT code, with a search for lower electronic states, 6 runs (2 to 5 atoms): 30 to 79 s each on 8 vCPUs (AMD EPYC).", "rev-vdW-DF2 single point of a molecule in our DFT code, with a search for lower electronic states, 6 runs (2 to 5 atoms): 16 to 31 s each on 8 vCPUs (AMD EPYC).", "RPBE single point of a molecule in our DFT code, with a search for lower electronic states, 6 runs (2 to 5 atoms): 9 to 20 s each on 8 vCPUs (AMD EPYC).", "HSE06-D3(BJ) single point of a molecule in our DFT code, with a search for lower electronic states, 4 runs (2 to 3 atoms): 19 to 39 s each on 8 vCPUs (AMD EPYC).", "ωB97M-V single point of a molecule in our DFT code, with a search for lower electronic states, 4 runs (2 to 3 atoms): 60 to 91 s each on 8 vCPUs (AMD EPYC).", "HSE06-D3(BJ) single point in our DFT code, with a search for lower electronic states, 2 runs (141 atoms): 345 to 509 s each on 16 vCPUs (AMD EPYC, Intel Xeon).", "ωB97M-V single point in our DFT code, with a search for lower electronic states, 2 runs (141 atoms): 937 to 1,202 s each on 16 vCPUs (AMD EPYC).", "HSE06-D3(BJ) single point of a molecule in our DFT code, with a search for lower electronic states, 2 runs (5 atoms): 11 to 17 s each on one H200.", "ωB97M-V single point of a molecule in our DFT code, with a search for lower electronic states, 2 runs (5 atoms): 18 to 20 s each on one H200."]}